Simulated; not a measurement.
{"formula": "Li4Ag3SrF12", "space_group": "Im-3", "property": "band gap", "method": {"name": "HSE06, without phonons or spin–orbit coupling", "program": "dft", "known_error": "We have no test on such magnets, and in our tests on 44 magnetic insulators of 3d metals HSE06 missed the measured gap by 0.7 eV on average."}, "notes": ["The least direct gap is taken within one spin.", "HSE06's band edges were sought on its k-mesh, at points where the ground state's bands lie at or near their edges, and where its own levels pointed to a narrower gap. So a place that symmetry doesn't fix is usually taken from those bands, and is only rough.", "Coordinates of k are in the reciprocal axes of the conventional cell.", "The remaining notes are on the crystal's structure and ground state.", "r²SCAN can choose the wrong magnetic order, or give one to a crystal that really has none."], "caution": "The crystal's structure or ground state is in some doubt; see the notes after the results.", "values": {"band_gap_eV": 3.15, "gap_type": "between opposite spins", "valence_top_at": "near k = (0.57, 0, 0.25)", "conduction_bottom_at": "near k = (0.57, 0, 0.25)", "least_direct_gap_eV": 3.67, "least_direct_gap_at": "Γ", "sizes_of_the_largest_moments_within_atomic_spheres_μB": {"Ag": 0.62}}, "structure": {"cell": {"a": 7.614}, "sites": [["Li", "8c", 0.25, 0.25, 0.25], ["Ag", "6b", 0, 0.5, 0.5], ["Sr", "2a", 0, 0, 0], ["F", "24g", 0, 0.185, 0.2948]], "relaxed_in": "r²SCAN", "starting_structure": "a calculated one from the Alexandria database"}, "ground_state": {"method": "r²SCAN", "program": "dft", "energy_above_hull_meV_per_atom": 0, "band_gap_eV": 1.4, "magnetic_order": "ferromagnetic", "kind_of_order_is_decided_in_this_method": false}, "notes_on_the_results": {"notes": ["The valence top is in the majority spin, and the conduction bottom in the other.", "The remaining notes are on the crystal's structure and ground state.", "The magnetic order is undecided, since the lowest states are too close to rank with confidence."]}, "run_times": {"this_property": ["HSE06 single point with band energies (20 atoms, 32 k-points, bands at 2 k-points, spin-polarised): 37 s on 16 vCPUs (Intel Xeon)."]}}